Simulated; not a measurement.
{"material": "amorphous SiO₂/largely crystalline HfO₂ with an oxide layer of 75% V and 25% Dy", "family": "dipole layers between amorphous silica and largely crystalline hafnia", "design": {"dopant": "V", "codopant": "Dy", "share": 25}, "added_cations_1e14_per_cm2": {"Dy": 1.81, "V": 5.44}, "method": "Learned potentials made this structure. NEP89 quenched the two films, and PET-MAD relaxed them, and then, with every mass set to 25 u, melted the middle of the stack at 5000 K, held it at 3200 K for 4.5 ps, cooled it to 1400 K in 9 ps and then to 100 K, and relaxed it. r²SCAN in our DFT code at 500 eV (PAW, Γ point, dipole correction) then relaxed it for up to 12 steps, towards 0.12 eV/Å. Atoms tagged 0 stayed where the potentials put them, and those tagged 2 moved as one body. The undoped stacks' and crystalline oxides' values were calculated beforehand in our DFT code, with the same PAW files. A threshold shift is the vacuum step of a blank, which is the same stack with a layer of HfO₂, less this stack's. The learned potential is poor for open 4f shells, so it melted Y in place of Dy, and only the DFT relaxation tells the two apart. There Dy is trivalent, with its 4f electrons held in the core, so their levels are left out of the gap.", "check_against_measurements": "This method missed its check: for six elements, differences between mean shifts were 0.32 V off, where 0.25 was allowed and predicting no change gives 0.44. That supports a large change's direction, and not its size. The other quantities are unchecked. Measured with Dy alone, in other stacks: about −0.25 V from a 1 nm cap, of which an unknown share reached the interface (Van Elshocht et al., Journal of Vacuum Science and Technology B 27, 209, 2009). No measured shift was compared for V.", "limits": "There is no silicon channel, gate metal or fixed charge, and the layer was put at the interface by hand. The potentials have no explicit long-range electrostatics. PET-MAD's energies favour large dipoles more than r²SCAN's do, so it probably exaggerates differences between layers. The slab's free faces can set its gap. The melt's height is fixed by an assumed volume for each oxide, which the added thickness mostly repeats.", "note": "This is one small glass. Its step scatters from glass to glass by 0.6 to 1.2 V, depending on the layer, so only the mean of many is a prediction. A state's shares are as our DFT code divides it among the atoms, and another division would give other shares.", "caution": "Some of these results are doubtful; see the notes after them.", "zero_of_the_shifts": "The blank only adds HfO₂ to HfO₂, which should shift nothing, yet its vacuum step lies 0.26 ± 0.05 V from that of the stack with no layer, for an unknown cause. So the zero of these shifts is unsure by about that much, and those from the blank were mostly more negative than the measured ones. This layer's mean shift is negative from the blank and positive from the stack with no layer, so the calculation doesn't show which way it moves a threshold.", "threshold_shift_of_all_cells_V": {"mean": -0.246, "standard_error": 0.07, "cells": 124, "mean_from_the_stack_with_no_layer": 0.017}, "r2SCAN": {"vacuum_step_hafnia_less_silica_eV": -1.109, "slab_gap_eV": 2.231, "highest_filled_state_shares": {"O": 0.94, "Si": 0.0, "Hf": 0.06, "V": 0.0, "Dy": 0.0}, "lowest_empty_state_shares": {"O": 0.2, "Si": 0.0, "Hf": 0.04, "V": 0.76, "Dy": 0.0}, "threshold_shift_V": 0.655, "largest_force_left_eV_per_angstrom": 0.068, "dopants": {"Dy": {"effective_coordination_number": 5.72, "oxygen_bond_angstrom": 2.289, "share_of_its_oxygens_on_Si": 0.08, "share_of_its_oxygens_on_Hf": 0.62}, "V": {"effective_coordination_number": 3.81, "oxygen_bond_angstrom": 1.715, "share_of_its_oxygens_on_Si": 0.12, "share_of_its_oxygens_on_Hf": 0.58}}, "Si_O_Si_bridges": 46, "oxygens_on_one_Si": 4, "O_O_bonds": 0}, "structure_from_the_learned_potentials": {"cell_angstrom": [10.5, 10.5, 30.0], "elements": "O O Si Si Si O O O Si O O Si O O Si O Si O Si Si O O O O O Si O Si O O O O Si O Si Si O O Si O O O O Si O O O O O O Si O O Si O O O O O O Si O Si O Si Si O O O Si Si O O O O O O O Hf O O Hf O Hf O Hf Hf O Hf O Hf Hf O O Hf O O O Hf O O O O O O Hf O O Hf O O Hf O O Hf O Hf O Hf O Hf Hf Hf O Hf O Hf O O O Hf O O O O O O O O O Hf O O Hf O O O V O Dy O V O O Dy O O O O V O O V O V V O O O O", "tags": "11100011100110011011101000011110000000100010011110101111001111101011100022111121112122111221121122212221122111211111211112212211121212112211111211111111111111111111111111", "positions_angstrom": [[5.187, 9.532, 10.97], [9.415, 0.771, 10.783], [0.84, 6.454, 10.944], [5.177, 0.056, 6.912], [10.236, 8.836, 7.298], [8.065, 0.122, 8.611], [2.855, 3.287, 12.415], [1.819, 10.224, 10.443], [6.367, 2.646, 11.415], [1.141, 4.42, 7.691], [4.697, 5.555, 5.731], [1.453, 3.36, 11.58], [8.922, 1.232, 13.478], [2.021, 5.082, 5.327], [1.091, 3.98, 6.125], [1.856, 7.618, 11.425], [4.77, 9.181, 12.512], [6.965, 6.523, 6.875], [9.042, 10.027, 9.78], [4.849, 4.802, 9.531], [1.043, 6.37, 9.34], [5.476, 10.496, 8.475], [8.112, 6.748, 9.28], [4.266, 1.364, 6.513], [8.49, 2.088, 6.882], [3.159, 6.142, 5.857], [2.283, 10.496, 5.541], [5.235, 0.334, 10.024], [1.181, 4.958, 11.462], [1.625, 2.456, 10.231], [5.072, 6.232, 10.259], [9.384, 10.019, 6.502], [2.674, 8.983, 6.055], [4.204, 9.258, 6.632], [2.622, 1.268, 6.525], [8.585, 3.684, 6.538], [8.774, 4.814, 7.719], [2.877, 6.382, 7.444], [2.33, 1.086, 9.713], [6.706, 0.15, 6.306], [2.934, 7.616, 5.173], [1.292, 8.655, 6.887], [0.478, 9.428, 12.595], [8.154, 0.487, 7.033], [1.854, 2.555, 5.947], [8.32, 8.896, 10.719], [3.225, 4.661, 9.359], [5.414, 2.627, 12.756], [5.631, 3.686, 10.404], [9.471, 7.399, 7.105], [4.266, 3.747, 13.09], [7.084, 4.106, 5.948], [7.182, 6.603, 11.713], [9.232, 1.869, 12.0], [6.409, 1.223, 10.667], [4.884, 7.58, 12.608], [10.009, 3.853, 5.692], [5.543, 4.683, 8.095], [3.195, 9.58, 12.598], [9.8, 6.806, 11.365], [8.338, 7.265, 10.786], [4.99, 5.107, 12.608], [1.82, 9.241, 11.769], [2.164, 1.002, 8.085], [5.564, 6.384, 11.803], [2.068, 5.464, 8.508], [1.485, 7.872, 15.276], [3.893, 1.23, 10.095], [6.281, 8.118, 16.175], [8.352, 6.4, 7.737], [6.032, 5.204, 6.621], [10.206, 9.215, 8.878], [9.387, 3.291, 23.182], [1.881, 10.151, 22.563], [7.153, 5.658, 15.241], [9.877, 3.392, 19.28], [2.494, 10.175, 19.634], [9.001, 3.657, 14.964], [3.324, 8.552, 23.012], [2.07, 6.683, 18.983], [7.641, 4.423, 21.114], [6.121, 7.404, 20.786], [9.966, 8.635, 24.827], [5.919, 3.477, 21.987], [1.912, 1.556, 24.488], [3.093, 1.515, 22.825], [3.516, 8.53, 19.252], [10.091, 1.713, 21.251], [0.781, 0.032, 20.895], [4.141, 3.333, 22.978], [8.698, 1.372, 22.978], [8.821, 1.536, 19.484], [7.787, 8.744, 20.961], [6.822, 4.708, 23.723], [6.008, 0.023, 21.832], [2.322, 5.103, 21.006], [9.778, 6.985, 22.941], [7.224, 7.698, 24.753], [5.949, 6.572, 23.802], [2.854, 8.0, 21.067], [9.892, 10.126, 22.687], [1.516, 3.507, 22.689], [1.993, 8.603, 24.642], [6.881, 2.198, 23.067], [5.791, 9.735, 13.679], [0.638, 6.878, 24.402], [1.735, 6.767, 22.703], [2.786, 2.724, 16.789], [8.704, 4.968, 19.496], [2.743, 8.367, 17.321], [1.904, 4.982, 24.711], [10.261, 0.032, 17.123], [7.685, 0.954, 20.968], [4.816, 6.805, 19.197], [8.889, 8.345, 19.29], [10.257, 8.505, 17.523], [8.732, 5.195, 22.943], [5.243, 9.214, 20.168], [0.9, 3.399, 20.704], [7.357, 2.708, 18.809], [0.959, 6.79, 20.738], [3.035, 5.128, 23.003], [0.524, 3.34, 24.383], [2.156, 1.714, 20.949], [8.394, 8.494, 23.348], [9.908, 1.375, 24.67], [1.046, 6.978, 17.017], [10.193, 5.12, 21.207], [8.355, 9.934, 15.468], [7.391, 10.288, 23.346], [3.559, 5.162, 19.414], [9.928, 5.166, 24.723], [8.632, 10.215, 18.567], [5.408, 8.343, 22.565], [7.421, 6.791, 22.344], [4.963, 1.648, 21.357], [3.954, 6.718, 24.063], [4.32, 10.476, 23.25], [4.6, 1.442, 18.415], [4.967, 5.666, 21.811], [2.593, 1.503, 18.619], [5.129, 3.896, 19.722], [10.008, 6.507, 19.138], [0.7, 10.225, 24.276], [7.851, 7.967, 13.947], [2.229, 3.505, 19.124], [3.543, 9.996, 15.185], [8.614, 5.153, 15.787], [3.88, 5.306, 17.336], [6.1, 6.175, 17.195], [0.346, 0.93, 18.988], [6.981, 9.014, 14.863], [7.412, 6.84, 19.17], [0.1, 2.73, 12.222], [10.018, 8.603, 14.254], [9.789, 6.43, 15.73], [1.559, 5.074, 16.238], [3.868, 4.039, 14.654], [5.664, 3.682, 17.076], [8.483, 1.916, 15.1], [6.925, 1.937, 15.29], [7.957, 2.891, 11.702], [5.689, 2.8, 18.434], [0.09, 8.651, 20.445], [2.243, 9.505, 15.898], [3.035, 4.232, 16.191], [8.156, 5.006, 17.475], [1.872, 0.306, 17.166], [0.586, 10.187, 15.299], [9.243, 1.682, 16.703]]}, "structure_after_r2SCAN": {"cell_angstrom": [10.5, 10.5, 30.0], "elements": "O O Si Si Si O O O Si O O Si O O Si O Si O Si Si O O O O O Si O Si O O O O Si O Si Si O O Si O O O O Si O O O O O O Si O O Si O O O O O O Si O Si O Si Si O O O Si Si O O O O O O O Hf O O Hf O Hf O Hf Hf O Hf O Hf Hf O O Hf O O O Hf O O O O O O Hf O O Hf O O Hf O O Hf O Hf O Hf O Hf Hf Hf O Hf O Hf O O O Hf O O O O O O O O O Hf O O Hf O O O V O Dy O V O O Dy O O O O V O O V O V V O O O O", "tags": "11100011100110011011101000011110000000100010011110101111001111101011100022111121112122111221121122212221122111211111211112212211121212112211111211111111111111111111111111", "positions_angstrom": [[5.173, 9.614, 10.973], [9.414, 0.795, 10.753], [0.816, 6.464, 10.927], [5.177, 0.056, 6.912], [10.236, 8.836, 7.298], [8.065, 0.122, 8.611], [2.851, 3.28, 12.34], [1.838, 10.24, 10.385], [6.384, 2.711, 11.376], [1.141, 4.42, 7.691], [4.697, 5.555, 5.731], [1.432, 3.374, 11.545], [8.851, 1.247, 13.419], [2.021, 5.082, 5.327], [1.091, 3.98, 6.125], [1.83, 7.634, 11.393], [4.716, 9.245, 12.49], [6.965, 6.523, 6.875], [9.045, 10.034, 9.771], [4.847, 4.861, 9.519], [1.021, 6.362, 9.328], [5.476, 10.496, 8.475], [8.102, 6.757, 9.273], [4.266, 1.364, 6.513], [8.49, 2.088, 6.882], [3.159, 6.142, 5.857], [2.283, 10.496, 5.541], [5.226, 0.397, 10.004], [1.154, 4.975, 11.469], [1.587, 2.478, 10.191], [5.058, 6.314, 10.211], [9.384, 10.019, 6.502], [2.674, 8.983, 6.055], [4.204, 9.258, 6.632], [2.622, 1.268, 6.525], [8.585, 3.684, 6.538], [8.774, 4.814, 7.719], [2.877, 6.382, 7.444], [2.33, 1.12, 9.696], [6.706, 0.15, 6.306], [2.934, 7.616, 5.173], [1.292, 8.655, 6.887], [0.414, 9.483, 12.464], [8.154, 0.487, 7.033], [1.854, 2.555, 5.947], [8.316, 8.912, 10.718], [3.223, 4.689, 9.382], [5.426, 2.7, 12.716], [5.659, 3.78, 10.403], [9.471, 7.399, 7.105], [4.243, 3.79, 13.006], [7.084, 4.106, 5.948], [7.159, 6.624, 11.689], [9.222, 1.893, 11.959], [6.409, 1.297, 10.614], [4.886, 7.65, 12.586], [10.009, 3.853, 5.692], [5.543, 4.683, 8.095], [3.137, 9.596, 12.559], [9.779, 6.818, 11.36], [8.321, 7.28, 10.769], [4.915, 5.18, 12.546], [1.785, 9.261, 11.702], [2.164, 1.002, 8.085], [5.537, 6.449, 11.763], [2.068, 5.464, 8.508], [1.322, 7.973, 15.086], [3.89, 1.303, 10.074], [6.166, 8.186, 16.126], [8.352, 6.4, 7.737], [6.032, 5.204, 6.621], [10.206, 9.215, 8.878], [9.172, 3.348, 22.995], [1.667, 10.208, 22.376], [6.973, 5.749, 15.075], [9.649, 3.448, 19.103], [2.286, 10.237, 19.458], [8.869, 3.765, 14.784], [3.109, 8.609, 22.824], [1.852, 6.756, 18.783], [7.418, 4.466, 20.925], [5.908, 7.453, 20.608], [9.751, 8.692, 24.639], [5.707, 3.537, 21.814], [1.697, 1.614, 24.301], [2.878, 1.572, 22.638], [3.326, 8.608, 19.076], [9.881, 1.774, 21.069], [0.567, 0.085, 20.705], [3.926, 3.39, 22.79], [8.484, 1.429, 22.79], [8.609, 1.591, 19.291], [7.588, 8.776, 20.765], [6.608, 4.765, 23.535], [5.796, 0.089, 21.651], [2.101, 5.173, 20.817], [9.563, 7.042, 22.753], [7.01, 7.755, 24.566], [5.734, 6.629, 23.614], [2.648, 8.064, 20.879], [9.678, 10.184, 22.499], [1.302, 3.564, 22.501], [1.778, 8.66, 24.454], [6.663, 2.246, 22.875], [5.674, 9.843, 13.684], [0.424, 6.935, 24.214], [1.521, 6.824, 22.516], [2.544, 2.803, 16.619], [8.494, 5.028, 19.328], [2.597, 8.445, 17.125], [1.69, 5.039, 24.524], [10.05, 0.071, 16.946], [7.483, 0.994, 20.78], [4.594, 6.86, 19.033], [8.679, 8.39, 19.099], [10.117, 8.552, 17.361], [8.517, 5.252, 22.755], [5.043, 9.28, 19.984], [0.67, 3.457, 20.524], [7.12, 2.736, 18.626], [0.743, 6.853, 20.554], [2.821, 5.185, 22.815], [0.309, 3.397, 24.195], [1.944, 1.782, 20.754], [8.18, 8.552, 23.161], [9.693, 1.432, 24.482], [0.903, 7.057, 16.805], [9.968, 5.176, 21.034], [8.25, 9.989, 15.441], [7.177, 10.345, 23.158], [3.318, 5.225, 19.216], [9.714, 5.223, 24.536], [8.432, 10.259, 18.388], [5.194, 8.4, 22.377], [7.205, 6.844, 22.159], [4.755, 1.706, 21.155], [3.739, 6.775, 23.876], [4.105, 10.533, 23.062], [4.37, 1.506, 18.189], [4.764, 5.727, 21.644], [2.377, 1.577, 18.452], [4.897, 3.963, 19.52], [9.784, 6.564, 18.992], [0.485, 10.282, 24.088], [7.706, 8.065, 13.875], [1.994, 3.577, 18.944], [3.366, 10.168, 15.066], [8.438, 5.251, 15.614], [3.658, 5.373, 17.157], [5.909, 6.211, 17.055], [0.132, 0.981, 18.816], [6.867, 9.098, 14.835], [7.186, 6.871, 18.975], [0.1, 2.726, 12.213], [9.883, 8.684, 14.089], [9.607, 6.526, 15.573], [1.376, 5.166, 15.979], [3.795, 4.104, 14.553], [5.461, 3.767, 16.902], [8.376, 2.044, 14.989], [6.815, 2.02, 15.179], [7.976, 2.944, 11.654], [5.462, 2.858, 18.247], [-0.121, 8.714, 20.256], [2.072, 9.609, 15.749], [2.836, 4.296, 16.003], [7.978, 5.05, 17.29], [1.669, 0.363, 17.016], [0.407, 10.278, 15.134], [9.098, 1.796, 16.588]]}, "notes_on_the_results": {"known_limit": "Where our DFT code holds a lanthanide's 4f shell in the core, it uses pslibrary's PAW files with an added f projector. That projector was set by agreement with VASP, so a repeat in VASP isn't wholly independent. "}, "run_times": ["melt and quench of 2 cells with the learned potential PET-MAD, 64 runs (170 atoms): 2,067 to 5,485 s each on 4 vCPUs (AMD EPYC, Intel Xeon).", "r²SCAN relaxation in our DFT code, 127 runs (170 atoms): 118 to 1,572 s each on 16 vCPUs (AMD EPYC, Intel Xeon).", "HSE06 single point in our DFT code, 4 runs (170 atoms): 917 to 1,765 s each on 16 vCPUs (AMD EPYC, Intel Xeon)."]}